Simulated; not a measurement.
{"formula": "CeAgGe", "space_group": "P6_3mc", "property": "Raman spectrum", "method": {"name": "harmonic modes at Γ, from force constants by displacements in r²SCAN", "program": "The DFT code, with our own scripts for the modes and their symmetries", "known_error": "In our tests on 11 magnets with a gap, ten of them with a U, half of 62 measured Raman lines were met within 1.2%, and nine in ten within 3.8%."}, "notes": ["Only a few kinds of bond are examined in naming a mode's motion, so it may also stretch others.", "The lines' areas aren't calculated.", "The magnetic order has less symmetry than the atoms, and the modes are averaged over its domains, so any splitting that it causes is left out.", "Scattering by magnons is left out.", "The remaining notes are on the crystal's structure and ground state.", "r²SCAN leaves the 4f electron of trivalent Ce at the Fermi level, which can make an insulator a metal. A partly filled 4f shell has several states in r²SCAN, and a calculation can end in one that is up to 0.1 eV per atom above the lowest.", "In our tests on intermetallic compounds and pnictides of trivalent Ce, HSE06 closed so narrow a gap in about half, and widened it in most others. So the gap in r²SCAN can be too wide as well as too narrow, and the crystal may be a metal.", "r²SCAN can choose the wrong magnetic order, or give one to a crystal that really has none."], "caution": "Some of these results are doubtful; see the notes after them.", "values": {"lines_allowed_by_symmetry": 7, "strongest_line_cm-1": null, "strongest_line_percent_of_area": null, "strongest_line_efficiency_1e-9_per_cm_per_sr": null, "total_efficiency_1e-9_per_cm_per_sr": null, "lines": [{"frequency_cm-1": 83, "symmetry": "A1", "kinetic_energy_and_motion": "Ag 57%, Ge 38%"}, {"frequency_cm-1": 86, "symmetry": "E2", "kinetic_energy_and_motion": "Ag 50%, Ge 30%, Ce 20%"}, {"frequency_cm-1": 94, "symmetry": "E2", "kinetic_energy_and_motion": "Ce 76%, Ag 23%"}, {"frequency_cm-1": 119, "symmetry": "A1", "kinetic_energy_and_motion": "Ce 51%, Ge 40%"}, {"frequency_cm-1": 123, "symmetry": "E1", "kinetic_energy_and_motion": "Ce 53%, Ag 41%"}, {"frequency_cm-1": 184, "symmetry": "E1", "kinetic_energy_and_motion": "Ge 72%, Ag 25%; stretches Ag–Ge"}, {"frequency_cm-1": 187, "symmetry": "E2", "kinetic_energy_and_motion": "Ge 69%, Ag 27%; stretches Ag–Ge"}], "optical_modes_by_where_symmetry_allows_them": {"Raman": "3E2", "Raman and infrared": "2A1 + 2E1", "neither Raman nor infrared": "3B1"}}, "structure": {"cell": {"a": 4.55, "c": 7.745}, "sites": [["Ce", "2a", 0, 0, 0], ["Ag", "2b", "1/3", "2/3", 0.2291], ["Ge", "2b", "1/3", "2/3", 0.7869]], "relaxed_in": "r²SCAN", "starting_structure": "a measured one from the Crystallography Open Database"}, "ground_state": {"method": "r²SCAN", "program": "dft", "energy_above_hull_meV_per_atom": 0, "magnetic_order": "antiferromagnetic"}, "notes_on_the_results": {"notes": ["No program here can calculate the response to a field of this crystal in r²SCAN.", "Its stability wasn't tested further by a spectrum from frozen waves."]}, "run_times": {"this_property": ["r²SCAN finite-difference Γ-point phonons with their ground state (12 atoms, 144 k-points, spin-polarised): 37 min on 16 vCPUs (Intel Xeon)."]}}